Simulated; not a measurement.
{"formula": "Mo2Fe5AlB2", "space_group": "P4/mbm", "property": "electric field gradients and quadrupole couplings", "method": {"name": "r²SCAN", "program": "dft", "known_error": "In our tests on 74 crystals, none a known magnet or with a U, 83 quadrupole couplings lay typically 10% from the measured ones, but small ones can be far off, and in four salts with nearly degenerate d orbitals Fe's Mössbauer splittings were mostly 1.6 to 3 times too large."}, "notes": ["The gradients are for atoms at rest. Vzz is the tensor's principal value of largest size. A coupling is the size of eQVzz/h, for the isotope's tabulated quadrupole moment Q (Stone, IAEA, INDC(NDS)-0833, 2021). A site's number counts its element's sites in the structure's order.", "The gradients are those of the magnetic state, whose order, uneven filling of the orbitals or slight distortion can give a site a gradient or an asymmetry that the structure's symmetry forbids. Where it makes a site's atoms differ, the largest is given. An NQR line leaves out the hyperfine field of that order, which would split it.", "The remaining notes are on the crystal's structure and ground state.", "r²SCAN puts the magnetic metals Cr, Fe and Co too low in energy beside many of their compounds, so one that has been made can seem unstable, most of all where that element is among its competing phases.", "r²SCAN can give a metal moments that are too large, or that the real one lacks, and can choose the wrong order."], "caution": "Some of these results are doubtful; see the notes after them.", "values": {"sites": {"Mo": {"Vzz_1e21_V_per_m2": 6.45, "asymmetry": 0.74, "isotope": "95Mo", "quadrupole_coupling_size_MHz": 3.43, "highest_NQR_line_MHz": 0.947}, "Fe1": {"Vzz_1e21_V_per_m2": 3.19, "asymmetry": 0.09}, "Fe2": {"Vzz_1e21_V_per_m2": 1.05, "asymmetry": 0.38}, "Al": {"Vzz_1e21_V_per_m2": 0.1, "asymmetry": 0.0, "Vzz_axis": "along c", "isotope": "27Al", "quadrupole_coupling_size_MHz": 0.337, "highest_NQR_line_MHz": 0.101}, "B": {"Vzz_1e21_V_per_m2": -0.17, "asymmetry": 0.2, "isotope": "11B", "quadrupole_coupling_size_MHz": 0.165, "highest_NQR_line_MHz": 0.083}}}, "structure": {"cell": {"a": 8.676, "c": 2.811}, "sites": [["Mo", "4g", 0.1782, 0.6782, 0], ["Fe", "2c", 0, 0.5, 0.5], ["Fe", "8j", 0.0661, 0.2189, 0.5], ["Al", "2a", 0, 0, 0], ["B", "4g", 0.3777, 0.8777, 0]], "relaxed_in": "r²SCAN", "starting_structure": "a calculated one from the Alexandria database"}, "ground_state": {"method": "r²SCAN", "program": "dft", "energy_above_hull_meV_per_atom": 190, "magnetic_order": "antiferromagnetic"}, "notes_on_the_results": {"notes": ["By Löwdin's projections, Al's p orbital along the axis of Vzz holds 0.80 electrons, and the two across it 0.89 each on average. These counts move charge from anions to cations, so they compare only between sites with like neighbours, and to about 0.03 electron. In our tests an imbalance of under 0.2 electron followed the gradient poorly.", "At Mo, Fe1, Fe2 and B, a coarser mesh of k-points may change the gradient by up to a quarter, or by 0.04 × 10²¹ V/m² where it is small.", "The remaining notes are on the crystal's structure and ground state.", "Against the structure on which the magnetic orders were first compared, the lowest one's relaxation strains the crystal by up to 1.4%."]}, "run_times": {"this_property": ["r²SCAN single point with electric field gradients, 2 runs (40 atoms, spin-polarised): 1.9 min (128 k-points) and 3.3 min (250 k-points) on 16 vCPUs (AMD EPYC).", "r²SCAN single point (40 atoms, 250 k-points, spin-polarised): 3.4 min on 16 vCPUs (AMD EPYC).", "Together these used 2.3 vCPU-hours."]}}